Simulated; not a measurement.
{"series": "Capture at the (-1/-2) level of interstitials in monoclinic HfO₂", "what_changes": "the atom that is put in", "about": "These values are gathered from the members' own records, and the series may have further members that aren't given here. A pair of members is compared in the methods that have both. The methods disagree on it if two put it in opposite orders, each by more than any stated margin, and it's otherwise too close to tell if one is within that margin. Signs are counted likewise. A percentage is null where the mean size is within the margin. Agreement between methods doesn't show that they're right.", "quantities": [{"quantity": "the level above the valence band, in eV", "methods_and_checks": ["DFT, in supercells of 120 to 224 sites, with the screened hybrid HSE06, r²SCAN with 1/ε∞ of exact exchange (DD-r²SCAN), the middle-range hybrid HISS and plain r²SCAN. Each has its own band edges and its own curves, along the line between the two charges' minima. A small v is a vacancy. HSE06's levels passed their lab check, missing 55 measured ones, mostly in Si, Ge and GaN, by 0.13 eV on average (10% of the gap), while HISS's and r²SCAN's failed it. HSE06's differences within a host missed by 0.14 eV, nearly their own mean size, its only three in oxides were about 0.4 eV too shallow, and no gate oxide or silicon nitride was checked."], "members": [{"member": "B_i", "note": "-2 is never the stable charge. Its own record has further notes.", "HSE06": 5.1, "DD-r²SCAN": 5.57, "HISS": 5.82, "r²SCAN": 4.3}, {"member": "C_i", "note": "-1 is never the stable charge. Its own record has further notes.", "HSE06": 3.39, "DD-r²SCAN": 3.9, "HISS": 4.04, "r²SCAN": 2.65}, {"member": "N_i", "note": "-2 is never the stable charge. Its own record has further notes.", "HSE06": 4.49, "DD-r²SCAN": 4.8, "HISS": 5.1, "r²SCAN": 3.49}, {"member": "O_i", "note": "-1 is never the stable charge.", "HSE06": 2.11, "DD-r²SCAN": 2.58, "HISS": 2.63}, {"member": "Ti_i", "note": "It's outside the gap in r²SCAN.", "HSE06": 5.5, "DD-r²SCAN": 6.11, "HISS": 6.35, "r²SCAN": 4.64}, {"member": "Co_i", "note": "-2 is never the stable charge. Its own record has further notes. It's outside the gap in r²SCAN.", "HSE06": 5.62, "DD-r²SCAN": 6.01, "HISS": 6.28, "r²SCAN": 5.02}, {"member": "Ni_i", "note": "-1 is never the stable charge. Its own record has further notes.", "HSE06": 5.11, "DD-r²SCAN": 5.69, "HISS": 5.92, "r²SCAN": 4.12}, {"member": "Mo_i", "note": "Its own record has further notes.", "HSE06": 5.3, "DD-r²SCAN": 5.89, "HISS": 6.15, "r²SCAN": 4.47}, {"member": "Ru_i", "note": "-1 is never the stable charge.", "HSE06": 4.75, "DD-r²SCAN": 5.34, "HISS": 5.63, "r²SCAN": 3.86}, {"member": "W_i", "note": "Its own record has further notes.", "HSE06": 5.11, "DD-r²SCAN": 5.67, "HISS": 5.89, "r²SCAN": 4.33}]}, {"quantity": "the mean of the two charges' relaxation energies, in eV", "methods_and_checks": ["DFT, in supercells of 120 to 224 sites, with the screened hybrid HSE06, r²SCAN with 1/ε∞ of exact exchange (DD-r²SCAN), the middle-range hybrid HISS and plain r²SCAN. Each has its own band edges and its own curves, along the line between the two charges' minima. A small v is a vacancy. These missed their lab check: 20 in HSE06, mostly in GaN, were too large by 0.17 eV on average (53% of their mean), as an offset and not a factor, though changes within a host were good to 28%."], "members": [{"member": "B_i", "note": "-2 is never the stable charge. Its own record has further notes. HSE06's, DD-r²SCAN's, HISS's and r²SCAN's rest on an extended curve.", "HSE06": 1.44, "DD-r²SCAN": 1.53, "HISS": 1.58, "r²SCAN": 1.42}, {"member": "C_i", "note": "-1 is never the stable charge. Its own record has further notes.", "HSE06": 1.15, "DD-r²SCAN": 1.19, "HISS": 1.23, "r²SCAN": 1.07}, {"member": "N_i", "note": "-2 is never the stable charge. Its own record has further notes. HSE06's, DD-r²SCAN's, HISS's and r²SCAN's rest on an extended curve.", "HSE06": 3.31, "DD-r²SCAN": 3.27, "HISS": 3.75, "r²SCAN": 2.94}, {"member": "O_i", "note": "-1 is never the stable charge. r²SCAN's rests on an extended curve.", "HSE06": 1.74, "DD-r²SCAN": 1.8, "HISS": 1.88, "r²SCAN": 1.53}, {"member": "Ti_i", "HSE06": 0.67, "DD-r²SCAN": 0.71, "r²SCAN": 0.57}, {"member": "Co_i", "note": "-2 is never the stable charge. Its own record has further notes. HSE06's, DD-r²SCAN's, HISS's and r²SCAN's rest on an extended curve.", "HISS": 2.11}, {"member": "Ni_i", "note": "-1 is never the stable charge. Its own record has further notes. r²SCAN's rests on an extended curve.", "HSE06": 1.54, "DD-r²SCAN": 1.67, "HISS": 1.68, "r²SCAN": 1.34}, {"member": "Mo_i", "note": "Its own record has further notes.", "HSE06": 0.87, "DD-r²SCAN": 0.92, "HISS": 0.95, "r²SCAN": 0.79}, {"member": "Ru_i", "note": "-1 is never the stable charge.", "HSE06": 0.96, "DD-r²SCAN": 0.99, "HISS": 1.0, "r²SCAN": 0.92}, {"member": "W_i", "note": "Its own record has further notes.", "HSE06": 0.87, "DD-r²SCAN": 0.91, "HISS": 0.93, "r²SCAN": 0.79}]}, {"quantity": "the classical barrier to capturing an electron, in eV, where the level is in the gap and the curves give one under 2.5", "methods_and_checks": ["DFT, in supercells of 120 to 224 sites, with the screened hybrid HSE06, r²SCAN with 1/ε∞ of exact exchange (DD-r²SCAN), the middle-range hybrid HISS and plain r²SCAN. Each has its own band edges and its own curves, along the line between the two charges' minima. A small v is a vacancy. These missed their lab check: half of 16 in HSE06 were 0.12 to 2.3 eV where the measured activation energy is under 0.09, so a high one doesn't show that the real capture is slow."], "members": [{"member": "B_i", "note": "-2 is never the stable charge. Its own record has further notes. DD-r²SCAN's and r²SCAN's rest on an extended curve.", "DD-r²SCAN": 0.04}, {"member": "C_i", "note": "-1 is never the stable charge. Its own record has further notes."}, {"member": "N_i", "note": "-2 is never the stable charge. Its own record has further notes. HSE06's, DD-r²SCAN's, HISS's and r²SCAN's rest on an extended curve."}, {"member": "O_i", "note": "-1 is never the stable charge. r²SCAN's rests on an extended curve."}, {"member": "Ti_i", "HSE06": 0.08, "DD-r²SCAN": 0.02}, {"member": "Co_i", "note": "-2 is never the stable charge. Its own record has further notes. HSE06's is 0.5 to 0.8, by where the extension begins. DD-r²SCAN's rests on an extended curve."}, {"member": "Ni_i", "note": "-1 is never the stable charge. Its own record has further notes."}, {"member": "Mo_i", "note": "Its own record has further notes.", "HSE06": 0.09, "DD-r²SCAN": 0.03}, {"member": "Ru_i", "note": "-1 is never the stable charge.", "HSE06": 0.0, "DD-r²SCAN": 0.02, "HISS": 0.0, "r²SCAN": 0.01}, {"member": "W_i", "note": "Its own record has further notes.", "HSE06": 0.05, "DD-r²SCAN": 0.01, "HISS": 0.05}]}, {"quantity": "the classical barrier to capturing a hole, in eV, where the level is in the gap and the curves give one under 2.5", "methods_and_checks": ["DFT, in supercells of 120 to 224 sites, with the screened hybrid HSE06, r²SCAN with 1/ε∞ of exact exchange (DD-r²SCAN), the middle-range hybrid HISS and plain r²SCAN. Each has its own band edges and its own curves, along the line between the two charges' minima. A small v is a vacancy. These missed their lab check: half of 16 in HSE06 were 0.12 to 2.3 eV where the measured activation energy is under 0.09, so a high one doesn't show that the real capture is slow."], "members": [{"member": "B_i", "note": "-2 is never the stable charge. Its own record has further notes. HSE06's is over 2.5."}, {"member": "C_i", "note": "-1 is never the stable charge. Its own record has further notes. HSE06's, DD-r²SCAN's, HISS's and r²SCAN's rest on an extended curve."}, {"member": "N_i", "note": "-2 is never the stable charge. Its own record has further notes."}, {"member": "O_i", "note": "-1 is never the stable charge. HSE06's, DD-r²SCAN's, HISS's and r²SCAN's rest on an extended curve.", "HSE06": 0.07, "r²SCAN": 0.0}, {"member": "Ti_i", "note": "HSE06's is over 2.5."}, {"member": "Co_i", "note": "-2 is never the stable charge. Its own record has further notes. HSE06's is not found, as the level stops moving."}, {"member": "Ni_i", "note": "-1 is never the stable charge. Its own record has further notes. HSE06's is over 2.5."}, {"member": "Mo_i", "note": "Its own record has further notes. HSE06's is over 2.5."}, {"member": "Ru_i", "note": "-1 is never the stable charge. HSE06's is over 2.5."}, {"member": "W_i", "note": "Its own record has further notes. HSE06's is over 2.5."}]}]}